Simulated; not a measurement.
{"formula": "Pt2InAl", "space_group": "P6_3/mmc", "property": "relaxed structure and formation energy", "method": {"name": "r²SCAN", "program": "our DFT code", "known_error": "On alloys and other crystals with few anions or none in our tests, it missed measured formation enthalpies by 0.05 eV per atom and volumes by 1.5% on average. Its competing phases and elements may have used any of our builds. Put on one zero, their energies agreed within 0.13 meV per atom in nine of ten, but about one magnetic run in fifty ended in another state."}, "notes": ["A learned potential took the relaxation's first steps, and DFT finished it. No distortion of lower symmetry was looked for, except any that an order of spins or orbitals brings, so the crystal may be unstable against one.", "The values with spin–orbit coupling rest on a further run, with no atom moved. All the others leave it out. In our tests on six compounds, our DFT code and VASP differed by 0.01 eV per atom on average in the coupling's effect on the formation energy.", "The hull is built from a list of measured and predicted phases of these elements, in the same method. Most of those were relaxed by a learned potential and then loosely by DFT, which in a few left the potential's cell as it was.", "In our tests the cohesive energies of 22 transition metals missed by 0.4 eV per atom on average, and a compound carries its elements' errors in proportion.", "The states at the Fermi level are averaged over about 0.1 eV.", "The formation energy is relative to fcc Pt, tetragonal In and fcc Al.", "Our list of phases has no other structure of this formula, so none was compared."], "structure": {"cell": {"a": 4.146, "c": 9.221}, "sites": [["Pt", "4f", "1/3", "2/3", 0.5929], ["In", "2c", "1/3", "2/3", 0.25], ["Al", "2a", 0, 0, 0]], "relaxed_in": "r²SCAN", "before_relaxation": {"source": "a calculated one from the Alexandria database", "space_group": "P6_3/mmc", "cell": {"a": 4.195, "c": 9.227}, "sites": [["Pt", "4f", "1/3", "2/3", 0.5918], ["In", "2c", "1/3", "2/3", 0.25], ["Al", "2a", 0, 0, 0]]}}, "values": {"formation_energy_eV_per_atom": -0.793, "energy_above_hull_meV_per_atom": 75, "cohesive_energy_eV_per_atom": 5.13, "band_gap_eV": 0.0, "states_at_fermi_level_per_eV_per_atom": 0.26, "unenhanced_sommerfeld_coefficient_mJ_per_K2_per_mol_of_atoms": 0.6, "density_g_per_cm3": 12.87, "volume_Å3_per_atom": 17.16, "magnetic_order": "none", "formation_energy_with_spin_orbit_eV_per_atom": -0.76, "band_gap_with_spin_orbit_eV": 0.0, "states_at_fermi_level_with_spin_orbit_per_eV_per_atom": 0.26, "dimensions_of_bonding": 3, "is_polar": false, "nearest_neighbours_Å": {"Pt–Al": 2.54, "Pt–In": 2.8}, "neighbours": {"Pt": "3 Al at 2.54 Å, 4 In (3 at 2.80 and 1 at 3.16 Å) and 4 Pt (1 at 2.90 and 3 at 2.94 Å)", "In": "8 Pt (6 at 2.80 and 2 at 3.16 Å) and 6 Al at 3.32 Å", "Al": "6 Pt at 2.54 Å and 6 In at 3.32 Å"}, "lowest_mixture_of_other_formulas": [{"formula": "PtAl", "space_group": "P2_13", "share_of_atoms": 0.5, "formation_energy_eV_per_atom": -1.11, "structure_is_from": "the Materials Project"}, {"formula": "PtIn", "space_group": "P6_3/mmc", "share_of_atoms": 0.5, "formation_energy_eV_per_atom": -0.626, "structure_is_from": "OQMD"}], "energy_above_that_mixture_meV_per_atom": 75}, "notes_on_the_results": {"notes": ["No lower state came from starting with parallel spins."]}, "run_times": {"relaxation_and_ground_state": ["The learned potential PET-MAD, first guess at the structure, which DFT may not use (8 atoms): 17 s on 4 vCPUs (AMD EPYC).", "Our DFT code, r²SCAN single point, 5 runs (8 atoms): from 8 s (324 k-points, light settings) to 14 s (864 k-points) on 4 vCPUs (AMD EPYC), summing to 55 s.", "Our DFT code, r²SCAN relaxation (8 atoms, 324 k-points, 6 steps): 20 s on 4 vCPUs (AMD EPYC).", "Our DFT code, r²SCAN single point with band energies (8 atoms, 500 k-points, bands at 138 k-points): 23 s on 4 vCPUs (AMD EPYC).", "Our DFT code, r²SCAN single point with density of states (8 atoms, 196 k-points, 1,568-point k-mesh for the density of states): 18 s on 4 vCPUs (AMD EPYC).", "Our DFT code, r²SCAN+SOC single point with density of states (8 atoms, 196 k-points, 1,568-point k-mesh for the density of states): 16 s on 16 vCPUs (AMD EPYC).", "Together these used 13 vCPU-minutes."]}}